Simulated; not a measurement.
{"formula": "Cs3TiCl6", "space_group": "C2/c", "property": "effective masses", "method": {"name": "r²SCAN+U+rVV10 without spin–orbit coupling or phonons, as the bare bands' conductivity masses, averaged over each edge's carriers at 300 K", "program": "The DFT code and BoltzTraP2 26.3.1"}, "notes": ["A carrier's mass is the harmonic mean over directions.", "The distance to the next band is the least at one k-point, among the states within 0.1 eV of the edge.", "A density-of-states mass is that of one band with both spins which would hold as many carriers.", "The moments are held in their order, which a real crystal may have lost at 300 K. Another order, even of nearly the same energy, can halve or double a heavy mass.", "Values are capped at 50 mₑ. A heavier mass is only rough, and the interpolation's noise can make it far too light.", "These masses can depend strongly on the U, and with the same U two codes differed by a quarter in one of our tests. Real carriers in such a crystal may hop as small polarons, which are left out.", "Coordinates of k are in the reciprocal axes of the conventional cell.", "The remaining notes are on the crystal's structure and ground state.", "In our tests on five chlorides and bromides, the gap in r²SCAN with a U was up to 1.5 eV too narrow.", "r²SCAN+U+rVV10 can choose the wrong magnetic order, or give one to a crystal that really has none.", "A U can give moments to a compound with one d electron that really has none, as it does the metal SrVO₃, and VO₂, whose ions really pair."], "caution": "Some of these results are doubtful; see the notes after them.", "values": {"electron_mass_mₑ": 21, "electron_masses_by_direction_mₑ": {"along c": 11, "along b": 20, "normal to the bc plane": "over 50"}, "electron_density_of_states_mass_mₑ": 8.1, "effective_density_of_conduction_states_at_300_K_per_cm3": 5.8e+20, "conduction_bottom_at": "zone-boundary point k = (0.5, 0.5, −0.5)", "distance_to_the_next_conduction_band_of_its_spin_eV": 0.0, "distance_to_the_conduction_bottom_of_the_other_spin_eV": 0.61, "hole_mass_mₑ": 38, "hole_masses_by_direction_mₑ": {"along c": 19, "along b": 40, "normal to the bc plane": "over 50"}, "hole_density_of_states_mass_mₑ": 7.6, "effective_density_of_valence_states_at_300_K_per_cm3": 5.2e+20, "valence_top_at": "Γ", "distance_to_the_next_valence_band_of_its_spin_eV": 0.0, "distance_to_the_valence_top_of_the_other_spin_eV": 1.76}, "structure": {"cell": {"a": 26.255, "b": 7.906, "c": 12.581, "beta": 100.24}, "sites": [["Cs", "8f", 0.0519, 0.2544, 0.931], ["Cs", "8f", 0.1531, 0.3158, 0.6452], ["Cs", "8f", 0.162, 0.19, 0.298], ["Ti", "4c", 0.25, 0.25, 0], ["Ti", "4e", 0, 0.2212, 0.25], ["Cl", "8f", 0.053, 0.4458, 0.1868], ["Cl", "8f", 0.053, 0.0052, 0.6865], ["Cl", "8f", 0.0548, 0.2239, 0.4247], ["Cl", "8f", 0.1772, 0.4347, 0.9225], ["Cl", "8f", 0.185, 0.0502, 0.0358], ["Cl", "8f", 0.2497, 0.1188, 0.8226]], "relaxed_in": "r²SCAN+U+rVV10 (U = 1.4 eV on Ti)", "starting_structure": "a calculated one from the Materials Cloud three-dimensional crystals database, as copied in the data set Massive Atomic Diversity"}, "ground_state": {"method": "r²SCAN+U+rVV10", "program": "dft", "energy_above_hull_meV_per_atom": 0, "magnetic_order": "ferromagnetic", "kind_of_order_is_decided_in_this_method": false}, "notes_on_the_results": {"notes": ["Electrons, whose edge lies at the zone-boundary point k = (0.5, 0.5, −0.5): 11.1 mₑ along c, 20.5 along b and 180 normal to the bc plane, with a harmonic mean of 20.7. Their density-of-states mass, that of one band with both spins which would hold as many carriers as all their valleys do, is 8.10 mₑ. At the edge's own wavevector, the next band of its spin lies 0.01 eV higher. Among the states within 0.1 eV of the edge, that vertical distance falls to zero. The other spin's edge lies about 0.61 eV higher.", "Holes, whose edge lies at Γ: 18.8 mₑ along c, 39.6 along b and 3800 normal to the bc plane, with a harmonic mean of 38.1. Their density-of-states mass, that of one band with both spins which would hold as many carriers as all their valleys do, is 7.57 mₑ. At the edge's own wavevector, the next band of its spin lies 0.07 eV lower. Among the states within 0.1 eV of the edge, that vertical distance falls to zero. The other spin's edge lies about 1.76 eV lower.", "A check of the slopes at some points suggests that the interpolation makes the electrons about 9% too heavy.", "The remaining notes are on the crystal's structure and ground state.", "The magnetic order is undecided, since the lowest states are too close to rank with confidence. The spins lie 7.2 Å or more apart and hardly couple, so they would be paramagnetic at all but the lowest temperatures."], "on_the_method": {"known_error": "We have no test on magnets or on bands as narrow as its electrons' and holes', whose masses depend strongly on the functional and the U, and whose real carriers often hop as small polarons."}}, "run_times": {"this_property": ["r²SCAN+U+rVV10 single point with band energies, 6 runs (40 atoms, 48 k-points, spin-polarised): from 86 s (bands at 19 k-points) to 3.8 min (bands at 160 k-points) on 16 vCPUs (AMD EPYC), summing to 18 min.", "BoltzTraP2, band interpolation and Boltzmann transport (40 atoms, 12 bands, 92 irreducible k-points): 3 s on 4 vCPUs (AMD EPYC).", "Together these used 4.9 vCPU-hours."]}}